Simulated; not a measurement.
{"series": "The Pd–Si system: Hall coefficients", "what_changes": "the structure, and the share of Si where the formulas differ", "about": "These values are gathered from the members' own records, and the series may have further members that aren't given here. A pair of members is compared in the methods that have both. The methods disagree on it if two put it in opposite orders, each by more than any stated margin, and it's otherwise too close to tell if one is within that margin. Signs are counted likewise. A percentage is null where the mean size is within the margin. Agreement between methods doesn't show that they're right.", "quantities": [{"quantity": "the mean weak-field Hall coefficient at 295 K, for equal mean free paths, in 1e-10 m³/C", "methods_and_checks": ["Plane-wave PAW DFT, on perfect crystals at zero pressure, some of which may really be disordered, or stable only at another pressure or temperature. The main method is r²SCAN. Every method takes the main one's 0 K lattice. The transport is semiclassical, and the scattering isn't calculated: all states are assumed to have equal paths. The mean is a third of the Hall tensor's trace, and is negative for electrons. Our Hall coefficients missed their lab check, which was fixed beforehand for equal paths. In 15 nonmagnetic compounds at room temperature, two of them silicides and none an aluminide, the main method's differed from the measured ones by a median 59%, with one sign wrong, and 5 of 14 elements' signs were wrong too. For equal times the compounds' differed by 57%, with no sign wrong. With the phonons' own scattering they differed by 39%, with no sign wrong, in the 14 that gave a value. Most of the measurements are of films or were read off figures, and three doubtful ones were left out. Other studies of three of our worst misses, which we looked for only afterwards, differ from those used by up to tenfold and lie nearer to ours, so these figures may overstate our errors up to twofold."], "members": [{"member": "Pd3Si (Pnma)", "note": "In r²SCAN its bands' parts of the mean Hall coefficient for equal paths nearly cancel, so unequal scattering could change even its sign.", "r²SCAN": 0.437, "PBEsol": 1.59, "LAK": 0.425, "HSE06": -0.711, "r²SCAN with spin–orbit coupling": -0.506}, {"member": "Pd2Si (P-62m)", "note": "The mean Hall coefficient's sign depends on the scattering: r²SCAN's for equal paths is the opposite of that for equal times and the phonons' own scattering in r²SCAN, and so may be wrong. In r²SCAN its bands' parts of the mean Hall coefficient for equal paths nearly cancel, so unequal scattering could change even its sign.", "r²SCAN": 2.27, "PBEsol": 2.27, "LAK": 2.18, "HSE06": 2.02, "r²SCAN with spin–orbit coupling": 2.16}, {"member": "PdSi (Pnma)", "note": "In r²SCAN its bands' parts of the mean Hall coefficient for equal paths nearly cancel, so unequal scattering could change even its sign.", "r²SCAN": -0.971, "PBEsol": -0.97, "LAK": -0.979, "HSE06": -1.06, "r²SCAN with spin–orbit coupling": -0.946}], "agreement": {"margin": 0.05, "all methods": {"on_each_member's_sign": {"agree": 2, "disagree": 1}, "on_each_pair's_order": {"agree": 3, "disagree": 0}}, "PBEsol against r²SCAN": {"on_each_member's_sign": {"agree": 3, "disagree": 0}, "on_each_pair's_order": {"agree": 3, "disagree": 0}, "mean_difference": 0.385, "mean_absolute_difference_as_percent_of_the_mean_size": 31.4, "mean_absolute_difference_in_changes_between_members_as_percent_of_their_mean_size": 35.6}, "LAK against r²SCAN": {"on_each_member's_sign": {"agree": 3, "disagree": 0}, "on_each_pair's_order": {"agree": 3, "disagree": 0}, "mean_difference": -0.0367, "mean_absolute_difference_as_percent_of_the_mean_size": 3.0, "mean_absolute_difference_in_changes_between_members_as_percent_of_their_mean_size": 2.5}, "HSE06 against r²SCAN": {"on_each_member's_sign": {"agree": 2, "disagree": 1}, "on_each_pair's_order": {"agree": 3, "disagree": 0}, "mean_difference": -0.496, "mean_absolute_difference_as_percent_of_the_mean_size": 40.4, "mean_absolute_difference_in_changes_between_members_as_percent_of_their_mean_size": 32.7}, "r²SCAN with spin–orbit coupling against r²SCAN": {"on_each_member's_sign": {"agree": 2, "disagree": 1}, "on_each_pair's_order": {"agree": 3, "disagree": 0}, "mean_difference": -0.343, "mean_absolute_difference_as_percent_of_the_mean_size": 29.3, "mean_absolute_difference_in_changes_between_members_as_percent_of_their_mean_size": 29.9}}}, {"quantity": "the mean weak-field Hall coefficient at 295 K, for equal relaxation times, in 1e-10 m³/C", "methods_and_checks": ["Plane-wave PAW DFT, on perfect crystals at zero pressure, some of which may really be disordered, or stable only at another pressure or temperature. The main method is r²SCAN. Every method takes the main one's 0 K lattice. The transport is semiclassical, and the scattering isn't calculated: all states are assumed to have equal times. The mean is a third of the Hall tensor's trace, and is negative for electrons. Our Hall coefficients missed their lab check, which was fixed beforehand for equal paths. In 15 nonmagnetic compounds at room temperature, two of them silicides and none an aluminide, the main method's differed from the measured ones by a median 59%, with one sign wrong, and 5 of 14 elements' signs were wrong too. For equal times the compounds' differed by 57%, with no sign wrong. With the phonons' own scattering they differed by 39%, with no sign wrong, in the 14 that gave a value. Most of the measurements are of films or were read off figures, and three doubtful ones were left out. Other studies of three of our worst misses, which we looked for only afterwards, differ from those used by up to tenfold and lie nearer to ours, so these figures may overstate our errors up to twofold."], "members": [{"member": "Pd3Si (Pnma)", "note": "In r²SCAN its bands' parts of the mean Hall coefficient for equal paths nearly cancel, so unequal scattering could change even its sign.", "r²SCAN": 4.01, "PBEsol": 4.6, "LAK": 3.88, "HSE06": 2.79, "r²SCAN with spin–orbit coupling": 3.1}, {"member": "Pd2Si (P-62m)", "note": "The mean Hall coefficient's sign depends on the scattering: r²SCAN's for equal paths is the opposite of that for equal times and the phonons' own scattering in r²SCAN, and so may be wrong. In r²SCAN its bands' parts of the mean Hall coefficient for equal paths nearly cancel, so unequal scattering could change even its sign.", "r²SCAN": -0.683, "PBEsol": -0.938, "LAK": -0.528, "HSE06": -1.31, "r²SCAN with spin–orbit coupling": -0.87}, {"member": "PdSi (Pnma)", "note": "In r²SCAN its bands' parts of the mean Hall coefficient for equal paths nearly cancel, so unequal scattering could change even its sign.", "r²SCAN": -0.632, "PBEsol": -0.571, "LAK": -0.68, "HSE06": -0.797, "r²SCAN with spin–orbit coupling": -0.593}], "agreement": {"margin": 0.05, "all methods": {"on_each_member's_sign": {"agree": 3, "disagree": 0}, "on_each_pair's_order": {"agree": 2, "disagree": 1}}, "PBEsol against r²SCAN": {"on_each_member's_sign": {"agree": 3, "disagree": 0}, "on_each_pair's_order": {"agree": 3, "disagree": 0}, "mean_difference": 0.132, "mean_absolute_difference_as_percent_of_the_mean_size": 17.0, "mean_absolute_difference_in_changes_between_members_as_percent_of_their_mean_size": 18.0}, "LAK against r²SCAN": {"on_each_member's_sign": {"agree": 3, "disagree": 0}, "on_each_pair's_order": {"agree": 2, "disagree": 1}, "mean_difference": -0.00767, "mean_absolute_difference_as_percent_of_the_mean_size": 6.3, "mean_absolute_difference_in_changes_between_members_as_percent_of_their_mean_size": 6.1}, "HSE06 against r²SCAN": {"on_each_member's_sign": {"agree": 3, "disagree": 0}, "on_each_pair's_order": {"agree": 3, "disagree": 0}, "mean_difference": -0.671, "mean_absolute_difference_as_percent_of_the_mean_size": 37.8, "mean_absolute_difference_in_changes_between_members_as_percent_of_their_mean_size": 22.5}, "r²SCAN with spin–orbit coupling against r²SCAN": {"on_each_member's_sign": {"agree": 3, "disagree": 0}, "on_each_pair's_order": {"agree": 3, "disagree": 0}, "mean_difference": -0.353, "mean_absolute_difference_as_percent_of_the_mean_size": 21.3, "mean_absolute_difference_in_changes_between_members_as_percent_of_their_mean_size": 20.2}}}, {"quantity": "the transverse magnetoresistance at 295 K, in 10 T and for a path of 10 nm, in %", "methods_and_checks": ["Plane-wave PAW DFT, on perfect crystals at zero pressure, some of which may really be disordered, or stable only at another pressure or temperature. The main method is r²SCAN. Every method takes the main one's 0 K lattice. The transport is semiclassical, and the scattering isn't calculated: all states are assumed to have equal paths. It's a mean over three axes at right angles, and has no lab check."], "members": [{"member": "Pd3Si (Pnma)", "r²SCAN": 3.1, "PBEsol": 3.0, "LAK": 3.2, "HSE06": 3.0, "r²SCAN with spin–orbit coupling": 3.2}, {"member": "Pd2Si (P-62m)", "r²SCAN": 1.9, "PBEsol": 1.8, "LAK": 1.9, "HSE06": 1.8, "r²SCAN with spin–orbit coupling": 1.7}, {"member": "PdSi (Pnma)", "r²SCAN": 1.4, "PBEsol": 1.4, "LAK": 1.4, "HSE06": 1.4, "r²SCAN with spin–orbit coupling": 1.6}], "agreement": {"margin": 0.01, "all methods": {"on_each_member's_sign": {"agree": 3, "disagree": 0}, "on_each_pair's_order": {"agree": 3, "disagree": 0}}, "PBEsol against r²SCAN": {"on_each_member's_sign": {"agree": 3, "disagree": 0}, "on_each_pair's_order": {"agree": 3, "disagree": 0}, "mean_difference": -0.0667, "mean_absolute_difference_as_percent_of_the_mean_size": 3.1, "mean_absolute_difference_in_changes_between_members_as_percent_of_their_mean_size": 5.9}, "LAK against r²SCAN": {"on_each_member's_sign": {"agree": 3, "disagree": 0}, "on_each_pair's_order": {"agree": 3, "disagree": 0}, "mean_difference": 0.0333, "mean_absolute_difference_as_percent_of_the_mean_size": 1.6, "mean_absolute_difference_in_changes_between_members_as_percent_of_their_mean_size": 5.9}, "HSE06 against r²SCAN": {"on_each_member's_sign": {"agree": 3, "disagree": 0}, "on_each_pair's_order": {"agree": 3, "disagree": 0}, "mean_difference": -0.0667, "mean_absolute_difference_as_percent_of_the_mean_size": 3.1, "mean_absolute_difference_in_changes_between_members_as_percent_of_their_mean_size": 5.9}, "r²SCAN with spin–orbit coupling against r²SCAN": {"on_each_member's_sign": {"agree": 3, "disagree": 0}, "on_each_pair's_order": {"agree": 3, "disagree": 0}, "mean_difference": 0.0333, "mean_absolute_difference_as_percent_of_the_mean_size": 7.8, "mean_absolute_difference_in_changes_between_members_as_percent_of_their_mean_size": 23.5}}}, {"quantity": "the mean weak-field Hall coefficient at 295 K, for the phonons' own scattering, in 1e-10 m³/C", "methods_and_checks": ["Plane-wave PAW DFT, on perfect crystals at zero pressure, some of which may really be disordered, or stable only at another pressure or temperature. The main method is r²SCAN. The linearised Boltzmann equation was solved at 295 K, at each functional's own 0 K lattice and without spin–orbit coupling, with harmonic phonons and their couplings from density-functional perturbation theory. It leaves out thermal expansion, anharmonicity, defects and all other scattering. The mean is a third of the Hall tensor's trace, and is negative for electrons. Our Hall coefficients missed their lab check, which was fixed beforehand for equal paths. In 15 nonmagnetic compounds at room temperature, two of them silicides and none an aluminide, the main method's differed from the measured ones by a median 59%, with one sign wrong, and 5 of 14 elements' signs were wrong too. For equal times the compounds' differed by 57%, with no sign wrong. With the phonons' own scattering they differed by 39%, with no sign wrong, in the 14 that gave a value. Most of the measurements are of films or were read off figures, and three doubtful ones were left out. Other studies of three of our worst misses, which we looked for only afterwards, differ from those used by up to tenfold and lie nearer to ours, so these figures may overstate our errors up to twofold."], "members": [{"member": "Pd2Si (P-62m)", "note": "In r²SCAN the program warned that its phonons hadn't converged with their meshes.", "r²SCAN": -1.96}, {"member": "PdSi (Pnma)", "r²SCAN": -0.901}]}]}